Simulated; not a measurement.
{"series": "Binding of C₂O₄²⁻, to give Hg(II) with n × oxalate, at a net charge of +2 − 2n", "what_changes": "the number of ligands, n", "about": "These values are gathered from the members' own records, and the series may have further members that aren't given here. A pair of members is compared in the methods that have both. The methods disagree on it if two put it in opposite orders, each by more than any stated margin, and it's otherwise too close to tell if one is within that margin. Signs are counted likewise. A percentage is null where the mean size is within the margin. Agreement between methods doesn't show that they're right.", "quantities": [{"quantity": "log₁₀ K of binding, with 12 outer waters", "methods_and_checks": ["Single points in def2-TZVPD and SMD water, with any CCSD(T) in a local approximation (DLPNO) and near its basis limit, on B3LYP-D4's structures and vibrations of the lowest forms that a learned potential proposed, at 25 °C. Any CCSD(T) has ωB97M-V's outer waters. All methods share their arrangements, which scatter by about 6 kJ/mol a solute, so small differences between members may be chance. Against 553 binding constants that were measured, or follow from measured constants, ωB97M-V's values with 12 outer waters were 2.5 powers of ten off on average (50% of their mean size), with a mean error of +1.8. The other methods' average misses were: PBE0-D3(BJ) 3.3, r²SCAN-D4 2.9, CCSD(T) 2.5 (on 131). Between like-charged cases that differ only in the ion or the ligand, the 2741 changes were off by 67% of their measured mean size, and 92% of the 1754 of a power of ten or more had the right sign. Within one oxidation state, the 2708 changes were off by 67% of their measured mean size, and 92% of the 1736 of a power of ten or more had the right sign. The check of ωB97M-V, whose marks were 2 powers of ten, 50% and 85%, was missed."], "members": [{"member": "n = 1", "note": "[Hg(H₂O)₆]²⁺ + C₂O₄²⁻ ⇌ [Hg(C₂O₄)(H₂O)₃] + 3 H₂O.", "ωB97M-V": 6.6, "PBE0-D3(BJ)": 7.4, "r²SCAN-D4": 7.5, "CCSD(T)": 10.8}, {"member": "n = 2", "note": "[Hg(C₂O₄)(H₂O)₃] + C₂O₄²⁻ ⇌ [Hg(C₂O₄)₂(H₂O)₃]²⁻.", "ωB97M-V": 2.4, "PBE0-D3(BJ)": 2.1, "r²SCAN-D4": 2.2}], "agreement": {"margin": 0.5, "all methods": {"on_each_member's_sign": {"agree": 2, "disagree": 0}, "on_each_pair's_order": {"agree": 1, "disagree": 0}}, "PBE0-D3(BJ) against ωB97M-V": {"on_each_member's_sign": {"agree": 2, "disagree": 0}, "on_each_pair's_order": {"agree": 1, "disagree": 0}, "mean_difference": 0.25, "mean_absolute_difference_as_percent_of_the_mean_size": 12.2, "mean_absolute_difference_in_changes_between_members_as_percent_of_their_mean_size": 26.2}, "r²SCAN-D4 against ωB97M-V": {"on_each_member's_sign": {"agree": 2, "disagree": 0}, "on_each_pair's_order": {"agree": 1, "disagree": 0}, "mean_difference": 0.35, "mean_absolute_difference_as_percent_of_the_mean_size": 12.2, "mean_absolute_difference_in_changes_between_members_as_percent_of_their_mean_size": 26.2}}}, {"quantity": "log₁₀ K of binding, with no outer waters", "methods_and_checks": ["Single points in def2-TZVPD and SMD water, with any CCSD(T) in a local approximation (DLPNO) and near its basis limit, on B3LYP-D4's structures and vibrations of the lowest forms that a learned potential proposed, at 25 °C. Each species' form was chosen by ωB97M-V, allowing for outer waters, and so needn't be its lowest without them, or in another method. Against 553 binding constants that were measured, or follow from measured constants, ωB97M-V's values with no outer waters were 9.3 powers of ten off on average (185% of their mean size), with a mean error of +9.3. The other methods' average misses were: PBE0-D3(BJ) 10.0, r²SCAN-D4 10.1, LC-ωPBE-D3(BJ) 10.4, CCSD(T) 9.1 (on 188). Between like-charged cases that differ only in the ion or the ligand, the 2741 changes were off by 121% of their measured mean size, and 93% of the 1754 of a power of ten or more had the right sign. Within one oxidation state, the 2708 changes were off by 120% of their measured mean size, and 93% of the 1736 of a power of ten or more had the right sign. The check of ωB97M-V, whose marks were 2 powers of ten, 50% and 85%, was missed."], "members": [{"member": "n = 1", "note": "[Hg(H₂O)₆]²⁺ + C₂O₄²⁻ ⇌ [Hg(C₂O₄)(H₂O)₃] + 3 H₂O.", "ωB97M-V": 14.6, "PBE0-D3(BJ)": 15.0, "r²SCAN-D4": 14.9, "LC-ωPBE-D3(BJ)": 15.6, "CCSD(T)": 18.8}, {"member": "n = 2", "note": "[Hg(C₂O₄)(H₂O)₃] + C₂O₄²⁻ ⇌ [Hg(C₂O₄)₂(H₂O)₂]²⁻ + H₂O.", "ωB97M-V": 8.5, "PBE0-D3(BJ)": 9.3, "r²SCAN-D4": 10.6, "LC-ωPBE-D3(BJ)": 8.4, "CCSD(T)": 10.0}], "agreement": {"margin": 0.5, "all methods": {"on_each_member's_sign": {"agree": 2, "disagree": 0}, "on_each_pair's_order": {"agree": 1, "disagree": 0}}, "PBE0-D3(BJ) against ωB97M-V": {"on_each_member's_sign": {"agree": 2, "disagree": 0}, "on_each_pair's_order": {"agree": 1, "disagree": 0}, "mean_difference": 0.6, "mean_absolute_difference_as_percent_of_the_mean_size": 5.2, "mean_absolute_difference_in_changes_between_members_as_percent_of_their_mean_size": 6.6}, "r²SCAN-D4 against ωB97M-V": {"on_each_member's_sign": {"agree": 2, "disagree": 0}, "on_each_pair's_order": {"agree": 1, "disagree": 0}, "mean_difference": 1.2, "mean_absolute_difference_as_percent_of_the_mean_size": 10.4, "mean_absolute_difference_in_changes_between_members_as_percent_of_their_mean_size": 29.5}, "LC-ωPBE-D3(BJ) against ωB97M-V": {"on_each_member's_sign": {"agree": 2, "disagree": 0}, "on_each_pair's_order": {"agree": 1, "disagree": 0}, "mean_difference": 0.45, "mean_absolute_difference_as_percent_of_the_mean_size": 4.8, "mean_absolute_difference_in_changes_between_members_as_percent_of_their_mean_size": 18.0}, "CCSD(T) against ωB97M-V": {"on_each_member's_sign": {"agree": 2, "disagree": 0}, "on_each_pair's_order": {"agree": 1, "disagree": 0}, "mean_difference": 2.85, "mean_absolute_difference_as_percent_of_the_mean_size": 24.7, "mean_absolute_difference_in_changes_between_members_as_percent_of_their_mean_size": 44.3}}}, {"quantity": "the product's shortest bond from the centre to that ligand, in Å", "methods_and_checks": ["B3LYP-D4 in C-PCM water, with no outer waters. Each species' form was chosen by ωB97M-V, allowing for outer waters, and so needn't be its lowest without them, or in another method."], "members": [{"member": "n = 1", "note": "In [Hg(C₂O₄)(H₂O)₃].", "B3LYP-D4": 2.276}, {"member": "n = 2", "note": "In [Hg(C₂O₄)₂(H₂O)₂]²⁻.", "B3LYP-D4": 2.149}]}]}